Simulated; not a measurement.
{"series": "AlN with n In on cation sites, in a cell of 48 formula units, with the dopants in quasi-random arrangement 3, stress-free", "what_changes": "the number n", "about": "These values are gathered from the members' own records, and the series may have further members that aren't given here. A pair of members is compared in the methods that have both. The methods disagree on it if two put it in opposite orders, each by more than any stated margin, and it's otherwise too close to tell if one is within that margin. Signs are counted likewise. A percentage is null where the mean size is within the margin. Agreement between methods doesn't show that they're right.", "quantities": [{"quantity": "the rock salt phase's energy over the wurtzite phase's, in meV per formula unit", "methods_and_checks": ["DFT, from structures that the learned potential PET-MAD proposed. Each semilocal functional has its own relaxations, and any other method is a single point on those of r²SCAN+rVV10. Rock salt's cations are always quasi-random. The nearest checks against measurements follow, for r²SCAN+rVV10. The dopant's share past which rock salt is lower than wurtzite, against where it first appears in films: 33% off on 4 values (mark 25%). This missed our marks. It's 49% against 35 to 40% in AlScN, 37% against 58% in ZnMgO, and 19% against 30% in AlCrN."], "members": [{"member": "n = 0 (Al48N48)", "r²SCAN+rVV10": 300.9, "r²SCAN": 342.2, "PBEsol": 208.7, "LDA": 194.0, "HSE06": 290.4, "RPA@r²SCAN": 313.4}, {"member": "n = 4 (Al44In4N48)", "r²SCAN+rVV10": 396.5, "r²SCAN": 439.3, "PBEsol": 309.7, "LDA": 301.2, "HSE06": 395.3}, {"member": "n = 8 (Al40In8N48)", "r²SCAN+rVV10": 457.6, "r²SCAN": 501.8, "PBEsol": 378.4, "LDA": 374.4, "HSE06": 466.6}, {"member": "n = 12 (Al36In12N48)", "r²SCAN+rVV10": 497.0, "r²SCAN": 542.7, "PBEsol": 427.0, "LDA": 426.4, "HSE06": 516.5}], "agreement": {"margin": 2.0, "all methods": {"on_each_member's_sign": {"agree": 4, "disagree": 0}, "on_each_pair's_order": {"agree": 6, "disagree": 0}}, "r²SCAN against r²SCAN+rVV10": {"on_each_member's_sign": {"agree": 4, "disagree": 0}, "on_each_pair's_order": {"agree": 6, "disagree": 0}, "mean_difference": 43.5, "mean_absolute_difference_as_percent_of_the_mean_size": 10.5, "mean_absolute_difference_in_changes_between_members_as_percent_of_their_mean_size": 2.2}, "PBEsol against r²SCAN+rVV10": {"on_each_member's_sign": {"agree": 4, "disagree": 0}, "on_each_pair's_order": {"agree": 6, "disagree": 0}, "mean_difference": -82.1, "mean_absolute_difference_as_percent_of_the_mean_size": 19.9, "mean_absolute_difference_in_changes_between_members_as_percent_of_their_mean_size": 11.4}, "LDA against r²SCAN+rVV10": {"on_each_member's_sign": {"agree": 4, "disagree": 0}, "on_each_pair's_order": {"agree": 6, "disagree": 0}, "mean_difference": -89.0, "mean_absolute_difference_as_percent_of_the_mean_size": 21.5, "mean_absolute_difference_in_changes_between_members_as_percent_of_their_mean_size": 18.6}, "HSE06 against r²SCAN+rVV10": {"on_each_member's_sign": {"agree": 4, "disagree": 0}, "on_each_pair's_order": {"agree": 6, "disagree": 0}, "mean_difference": 4.2, "mean_absolute_difference_as_percent_of_the_mean_size": 2.4, "mean_absolute_difference_in_changes_between_members_as_percent_of_their_mean_size": 15.4}}}, {"quantity": "the wurtzite phase's gap, in eV", "methods_and_checks": ["DFT, from structures that the learned potential PET-MAD proposed. Each semilocal functional has its own relaxations, and any other method is a single point on those of r²SCAN+rVV10. The gap counts a defect's level. The nearest checks against measurements follow. The HSE06 gap, against AlScN, AlBN, AlYN and ZnMgO films: 12% off on 13 values (mark 10%); the changes are 39% off; 7 of 8 go the right way. This missed our marks."], "members": [{"member": "n = 0 (Al48N48)", "r²SCAN+rVV10": 4.89, "r²SCAN": 4.9, "PBEsol": 4.11, "LDA": 4.42, "HSE06": 5.63, "G₀W₀@r²SCAN": 6.42}, {"member": "n = 4 (Al44In4N48)", "r²SCAN+rVV10": 4.01, "r²SCAN": 4.02, "PBEsol": 3.36, "LDA": 3.6, "HSE06": 4.79}, {"member": "n = 8 (Al40In8N48)", "r²SCAN+rVV10": 3.41, "r²SCAN": 3.42, "PBEsol": 2.84, "LDA": 3.05, "HSE06": 4.2}, {"member": "n = 12 (Al36In12N48)", "r²SCAN+rVV10": 2.79, "r²SCAN": 2.8, "PBEsol": 2.27, "LDA": 2.45, "HSE06": 3.57}], "agreement": {"margin": 0.03, "all methods": {"on_each_member's_sign": {"agree": 4, "disagree": 0}, "on_each_pair's_order": {"agree": 6, "disagree": 0}}, "r²SCAN against r²SCAN+rVV10": {"on_each_member's_sign": {"agree": 4, "disagree": 0}, "on_each_pair's_order": {"agree": 6, "disagree": 0}, "mean_difference": 0.01, "mean_absolute_difference_as_percent_of_the_mean_size": 0.3, "mean_absolute_difference_in_changes_between_members_as_percent_of_their_mean_size": 0.0}, "PBEsol against r²SCAN+rVV10": {"on_each_member's_sign": {"agree": 4, "disagree": 0}, "on_each_pair's_order": {"agree": 6, "disagree": 0}, "mean_difference": -0.63, "mean_absolute_difference_as_percent_of_the_mean_size": 16.7, "mean_absolute_difference_in_changes_between_members_as_percent_of_their_mean_size": 12.5}, "LDA against r²SCAN+rVV10": {"on_each_member's_sign": {"agree": 4, "disagree": 0}, "on_each_pair's_order": {"agree": 6, "disagree": 0}, "mean_difference": -0.395, "mean_absolute_difference_as_percent_of_the_mean_size": 10.5, "mean_absolute_difference_in_changes_between_members_as_percent_of_their_mean_size": 6.4}, "HSE06 against r²SCAN+rVV10": {"on_each_member's_sign": {"agree": 4, "disagree": 0}, "on_each_pair's_order": {"agree": 6, "disagree": 0}, "mean_difference": 0.773, "mean_absolute_difference_as_percent_of_the_mean_size": 20.5, "mean_absolute_difference_in_changes_between_members_as_percent_of_their_mean_size": 2.2}}}, {"quantity": "the barrier to uniform reversal by the layered hexagonal structure, in meV per formula unit", "methods_and_checks": ["DFT, from structures that the learned potential PET-MAD proposed. Each semilocal functional has its own relaxations, and any other method is a single point on those of r²SCAN+rVV10. A barrier is its top over the starting state, so it leaves out the larger climb from any lower structure on the way. Barriers have no measured values. The nearest checks against measurements follow, for r²SCAN+rVV10. The steepest slope of a uniform reversal's energy against its polarisation, in stress-free cells, against alloy films' coercive fields: 4.0 times as large on 9 values (mark 50%). This missed our marks. In clamped AlScN it's 6 times. Films switch by nuclei and moving walls. That slope's relative changes, against those of coercive fields: the changes are 39% off; 12 of 14 go the right way. This met our marks."], "members": [{"member": "n = 0 (Al48N48)", "r²SCAN+rVV10": 226.2, "r²SCAN": 234.8, "PBEsol": 194.5, "LDA": 194.1, "HSE06": 223.6, "RPA@r²SCAN": 243.0}, {"member": "n = 4 (Al44In4N48)", "r²SCAN+rVV10": 267.4, "r²SCAN": 277.2, "PBEsol": 235.3, "LDA": 236.5, "HSE06": 266.7}, {"member": "n = 8 (Al40In8N48)", "r²SCAN+rVV10": 301.8, "r²SCAN": 311.1, "PBEsol": 270.1, "LDA": 273.6, "HSE06": 302.4}, {"member": "n = 12 (Al36In12N48)", "r²SCAN+rVV10": 315.1, "r²SCAN": 324.3, "PBEsol": 285.8, "LDA": 291.2, "HSE06": 317.6}], "agreement": {"margin": 2.0, "all methods": {"on_each_member's_sign": {"agree": 4, "disagree": 0}, "on_each_pair's_order": {"agree": 6, "disagree": 0}}, "r²SCAN against r²SCAN+rVV10": {"on_each_member's_sign": {"agree": 4, "disagree": 0}, "on_each_pair's_order": {"agree": 6, "disagree": 0}, "mean_difference": 9.23, "mean_absolute_difference_as_percent_of_the_mean_size": 3.3, "mean_absolute_difference_in_changes_between_members_as_percent_of_their_mean_size": 1.2}, "PBEsol against r²SCAN+rVV10": {"on_each_member's_sign": {"agree": 4, "disagree": 0}, "on_each_pair's_order": {"agree": 6, "disagree": 0}, "mean_difference": -31.2, "mean_absolute_difference_as_percent_of_the_mean_size": 11.2, "mean_absolute_difference_in_changes_between_members_as_percent_of_their_mean_size": 2.8}, "LDA against r²SCAN+rVV10": {"on_each_member's_sign": {"agree": 4, "disagree": 0}, "on_each_pair's_order": {"agree": 6, "disagree": 0}, "mean_difference": -28.8, "mean_absolute_difference_as_percent_of_the_mean_size": 10.4, "mean_absolute_difference_in_changes_between_members_as_percent_of_their_mean_size": 9.1}, "HSE06 against r²SCAN+rVV10": {"on_each_member's_sign": {"agree": 4, "disagree": 0}, "on_each_pair's_order": {"agree": 6, "disagree": 0}, "mean_difference": -0.05, "mean_absolute_difference_as_percent_of_the_mean_size": 0.6, "mean_absolute_difference_in_changes_between_members_as_percent_of_their_mean_size": 5.5}}}, {"quantity": "the barrier on the lowest free path found, in meV per formula unit", "methods_and_checks": ["DFT, from structures that the learned potential PET-MAD proposed. Each semilocal functional has its own relaxations, and any other method is a single point on those of r²SCAN+rVV10. A barrier is its top over the starting state, so it leaves out the larger climb from any lower structure on the way. On a free path the rows of atoms needn't reverse in step, so its barrier depends on the cell's size. The main method is r²SCAN+rVV10. The other methods have only the saddle that is highest in the main one. Barriers have no measured values. The nearest checks against measurements follow, for r²SCAN+rVV10. The steepest slope of a uniform reversal's energy against its polarisation, in stress-free cells, against alloy films' coercive fields: 4.0 times as large on 9 values (mark 50%). This missed our marks. In clamped AlScN it's 6 times. Films switch by nuclei and moving walls. That slope's relative changes, against those of coercive fields: the changes are 39% off; 12 of 14 go the right way. This met our marks."], "members": [{"member": "n = 0 (Al48N48)", "r²SCAN+rVV10": 95.0, "r²SCAN": 91.4, "PBEsol": 92.5, "LDA": 96.0, "HSE06": 92.0}, {"member": "n = 4 (Al44In4N48)", "r²SCAN+rVV10": 89.8, "r²SCAN": 85.7, "PBEsol": 88.3, "LDA": 92.1, "HSE06": 86.1}, {"member": "n = 8 (Al40In8N48)", "r²SCAN+rVV10": 91.3, "r²SCAN": 86.9, "PBEsol": 89.0, "LDA": 93.2, "HSE06": 86.9}, {"member": "n = 12 (Al36In12N48)", "r²SCAN+rVV10": 85.1, "r²SCAN": 80.0, "PBEsol": 83.1, "LDA": 87.5, "HSE06": 79.1}], "agreement": {"margin": 2.0, "all methods": {"on_each_member's_sign": {"agree": 4, "disagree": 0}, "on_each_pair's_order": {"agree": 5, "disagree": 0, "too_close_to_tell": 1}}, "r²SCAN against r²SCAN+rVV10": {"on_each_member's_sign": {"agree": 4, "disagree": 0}, "on_each_pair's_order": {"agree": 5, "disagree": 0, "too_close_to_tell": 1}, "mean_difference": -4.3, "mean_absolute_difference_as_percent_of_the_mean_size": 4.8, "mean_absolute_difference_in_changes_between_members_as_percent_of_their_mean_size": 15.4}, "PBEsol against r²SCAN+rVV10": {"on_each_member's_sign": {"agree": 4, "disagree": 0}, "on_each_pair's_order": {"agree": 5, "disagree": 0, "too_close_to_tell": 1}, "mean_difference": -2.07, "mean_absolute_difference_as_percent_of_the_mean_size": 2.3, "mean_absolute_difference_in_changes_between_members_as_percent_of_their_mean_size": 10.6}, "LDA against r²SCAN+rVV10": {"on_each_member's_sign": {"agree": 4, "disagree": 0}, "on_each_pair's_order": {"agree": 5, "disagree": 0, "too_close_to_tell": 1}, "mean_difference": 1.9, "mean_absolute_difference_as_percent_of_the_mean_size": 2.1, "mean_absolute_difference_in_changes_between_members_as_percent_of_their_mean_size": 14.7}, "HSE06 against r²SCAN+rVV10": {"on_each_member's_sign": {"agree": 4, "disagree": 0}, "on_each_pair's_order": {"agree": 5, "disagree": 0, "too_close_to_tell": 1}, "mean_difference": -4.27, "mean_absolute_difference_as_percent_of_the_mean_size": 4.7, "mean_absolute_difference_in_changes_between_members_as_percent_of_their_mean_size": 31.1}}}, {"quantity": "the polarisation that reverses by the layered hexagonal structure, in μC/cm²", "methods_and_checks": ["DFT, from structures that the learned potential PET-MAD proposed. Each semilocal functional has its own relaxations, and any other method is a single point on those of r²SCAN+rVV10. The nearest checks against measurements follow, for r²SCAN+rVV10. The polarisation, against the remanent one of AlScN, AlBN, AlYN, AlGdN, GaScN and ZnMgO films: 7% off on 15 values (mark 10%); the changes are 37% off; 6 of 6 go the right way. This met our marks."], "members": [{"member": "n = 0 (Al48N48)", "r²SCAN+rVV10": 135.0, "r²SCAN": 134.7, "PBEsol": 133.8, "LDA": 136.0}, {"member": "n = 4 (Al44In4N48)", "r²SCAN+rVV10": 132.7, "r²SCAN": 132.4, "PBEsol": 131.9, "LDA": 134.1}, {"member": "n = 8 (Al40In8N48)", "r²SCAN+rVV10": 130.2, "r²SCAN": 129.9, "PBEsol": 129.6, "LDA": 131.8}, {"member": "n = 12 (Al36In12N48)", "r²SCAN+rVV10": 127.8, "r²SCAN": 127.4, "PBEsol": 127.4, "LDA": 129.7}], "agreement": {"margin": 0.3, "all methods": {"on_each_member's_sign": {"agree": 4, "disagree": 0}, "on_each_pair's_order": {"agree": 6, "disagree": 0}}, "r²SCAN against r²SCAN+rVV10": {"on_each_member's_sign": {"agree": 4, "disagree": 0}, "on_each_pair's_order": {"agree": 6, "disagree": 0}, "mean_difference": -0.325, "mean_absolute_difference_as_percent_of_the_mean_size": 0.2, "mean_absolute_difference_in_changes_between_members_as_percent_of_their_mean_size": 1.2}, "PBEsol against r²SCAN+rVV10": {"on_each_member's_sign": {"agree": 4, "disagree": 0}, "on_each_pair's_order": {"agree": 6, "disagree": 0}, "mean_difference": -0.75, "mean_absolute_difference_as_percent_of_the_mean_size": 0.6, "mean_absolute_difference_in_changes_between_members_as_percent_of_their_mean_size": 10.8}, "LDA against r²SCAN+rVV10": {"on_each_member's_sign": {"agree": 4, "disagree": 0}, "on_each_pair's_order": {"agree": 6, "disagree": 0}, "mean_difference": 1.48, "mean_absolute_difference_as_percent_of_the_mean_size": 1.1, "mean_absolute_difference_in_changes_between_members_as_percent_of_their_mean_size": 12.0}}}]}